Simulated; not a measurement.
{"film": "amorphous In–Ga–Zn oxide (In:Ga:Zn = 5:1:6)", "defect": "an oxygen vacancy", "method": "Plane-wave PAW DFT in VASP 6.6.1, with the potentials In_d, Ga_d_GW, Zn, O and H, at 450 eV, in a periodic amorphous cell of about 72 metal atoms, made self-consistent at the one k-point (¼, ¼, ¼). Each run begins with a rough one in PBEsol, which in a charged cell gives a BRMIX warning, as it starts from neutral atoms. Every run is a single point at a structure that r²SCAN relaxed in our DFT code, in a cell that a learned potential had quenched. A defect's structure is a minimum from a search about one site. It needn't be the lowest there, nor its charge the stable one. The cell has one defect for about 100 O, and a uniform background cancels any charge. Its O are matched to the perfect film's by the least movement, which also names any vacant site, and a distance from the defect is from the nearest of that site and its H. r²SCAN and LAK are meta-GGAs, and HSE06 is a screened hybrid. A shift is a core electron's binding energy, as XPS sees it, less its element's mean in the perfect cell. An initial-state shift has no hole, and is that of the depth of r²SCAN's 1s level, for the metals too. A shift with the hole comes from the cost in total energy of taking an electron from one atom's O 1s, In 3d, Ga 2p or Zn 2p shell and out of the cell, while the valence electrons relax, without spin, and the atoms and the other core electrons are held. That cost less the 1s level's depth is set against its mean over eight O, or two atoms of that metal, drawn at random from the perfect cell, and the difference is added to the initial-state shift. A defect's cell is aligned with the perfect one on the levels of the half of the atoms that lie furthest from the defect. The atoms described are any hydroxyl's O, the nearest metal to any H on metal and, where electrons are trapped, the nearby metal or pair of metals whose spheres gain most s electrons in r²SCAN. Beside an H, those must also match the metals that hold the electrons in our DFT code. If that leaves no O or no metal, the most changed one is added, which is that within 4 Å whose 1s level the defect moves most, up or down. In, Ga and Zn count as bonded to O within 2.65, 2.35 and 2.5 Å, and to H within 2.45, 2.2 and 2.25, and H to O within 1.3.", "film's_making": "The film is modelled by 7 cubic, periodic and stoichiometric cells of 162 atoms, with no surface and no hydrogen of their own. A learned potential cooled each from a melt, at 10 K/ps from 1,900 to 700 K, at no pressure. 1 more of this film's cells was dropped for beginning to crystallise. r²SCAN relaxed the cells to zero pressure, though a cube keeps a shear stress of about 1 GPa, and aged them: it put a vacancy (neutral, and +2) or a proton at each O, or a hydride beside each metal atom, relaxed, undid that and relaxed again, and kept any form that was over 0.04 eV lower with no O–O or metal–metal bond. A wider search can still find lower ones. A sputtered or ALD film isn't made so, and its structure may differ.", "known_errors": "An initial-state shift can have the wrong sign beside a defect: in our first 450 or so defects, r²SCAN's hole added 0.4 to 1.0 eV at a hydroxyl, and took 0.3 to 1.0 eV from a metal with trapped electrons, 0.2 ± 0.1 from a hydride's metal and 0.1 ± 0.2 from an O beside a vacancy. Beside a charged defect that was alone, with no free carriers, the shifts would be roughly 0.2 eV higher for each positive charge and lower for each negative one, which can be 100% of them, and that isn't added. The few drawn atoms leave the zero of the shifts with a hole unsure by about 0.04 eV, or 8% of a shift of 0.5 eV. In five defects' cells, a cutoff of 600 eV or four k-points moved r²SCAN's shifts by at most 0.01 eV, or 2% of their mean size. Between gases, such shifts were within about 5% of those of PySCF with all electrons, though each metal had only two or three gases. No larger cell was tried, and no second code has repeated a film.", "lab_check": "Against hydroxyls' measured O 1s shifts in eight crystalline hydroxides and oxyhydroxides, r²SCAN's were 14% (0.16 eV) off on average, mostly too small, which passes our bar of 25%. LAK's and HSE06's were 12% off. In amorphous InGaZnO₄, ZnGa₂O₄ and ZnAl₂O₄, seven separations of O 1s from a metal's line, less the same in that metal's own oxide, were 92% (0.23 eV) off in r²SCAN, which misses that bar, though the sources themselves scatter by 0.1 to 0.3 eV. The shifts of metal–metal bonds in GaSe and InSe had the right sign and were 33% too small, but are too few for a test. No shift at a vacancy or a hydride was checked.", "series": "XPS shifts: oxygen vacancies in amorphous In–Ga–Zn oxide (In:Ga:Zn = 5:1:6)", "cell": {"name": "cell 6, site 82", "atoms_with_no_defect": "In30 Ga6 Zn36 O90", "side_Å": 12.75, "film's_density_g/cm³": 6.14}, "charge": "0", "metals_about_the_vacant_site_in_the_perfect_film": "InZn3", "atoms_within_4_Å_of_the_defect_or_described_below,_by_their_numbers_in_this_cell,_xyz_in_Å": "the vacant site: 0.00 0.00 0.00; In 26: -1.41 0.84 -0.67; Zn 40: 1.80 0.26 -0.70; Zn 54: -0.30 0.42 2.02; Zn 44: -0.07 -2.58 0.71; O 98: -0.61 -1.49 2.22; O 155: 1.32 1.33 2.52; O 130: -3.18 -0.52 -0.12; O 80: 1.98 -0.31 -2.55; O 133: 3.20 -0.68 0.19; O 74: -1.91 0.23 -2.65; O 156: 2.57 2.03 -0.53; O 138: -1.74 -3.14 0.11; O 83: 0.04 2.21 -2.86; Zn 64: 2.66 2.18 1.34; O 123: -2.70 2.50 -0.52; O 145: 1.60 -3.27 0.77; In 11: -2.84 -1.96 1.50; In 29: 0.13 0.28 -3.75; O 153: -1.44 1.27 3.31; Zn 67: 1.49 3.04 -1.87; Ga 30: 3.01 -2.20 1.12", "atoms": [{"line": "O 1s of atom 83", "is": "the most changed O within 4 Å", "neighbours_(and_how_many_O_each_metal_has)": "Zn at 1.94 Å (4 O), Zn at 1.94 Å (4 O), In at 2.14 Å (6 O)", "from_the_defect_Å": 3.61, "in_the_perfect_film": "Zn at 2.00 Å (4 O), Zn at 2.02 Å (4 O), In at 2.20 Å (6 O), In at 2.50 Å (5 O)", "moved_from_there_Å": 0.25, "initial-state_shift_in_r²SCAN_eV": -0.03, "of_which_the_change_from_the_perfect_film_eV": -0.5, "shift_with_the_hole_eV": {"r²SCAN": -0.2, "LAK": -0.19, "HSE06": -0.23}}, {"line": "In 3d of atom 26", "is": "a metal with a share of the trapped electrons", "neighbours": "O at 2.10, 2.14 and 2.30 Å; nearest metal Zn at 2.93 Å", "from_the_defect_Å": 1.77, "in_the_perfect_film": "O at 2.03, 2.08, 2.09, 2.30 and 2.50 Å; nearest metal Zn at 3.14 Å", "moved_from_there_Å": 0.36, "s_electrons_gained_in_r²SCAN": 0.15, "initial-state_shift_in_r²SCAN_eV": 0.54, "of_which_the_change_from_the_perfect_film_eV": 0.0, "shift_with_the_hole_eV": {"r²SCAN": -0.07, "LAK": -0.07, "HSE06": -0.06}}], "other_atoms_within_4_Å": {"columns": "the atom (and its neighbours), its distance from the defect in Å, its initial-state shift in r²SCAN, and the change in that from the perfect film, in eV", "rows": ["Zn 40 (3 O, was 4 O) 1.95 0.79 0.83", "Zn 54 (3 O, was 4 O) 2.08 0.60 0.60", "Zn 44 (3 O, was 4 O) 2.68 0.85 0.73", "O 98 (In2Zn2) 2.75 0.42 0.49", "O 155 (InZn3) 3.14 0.10 0.17", "O 130 (In3Zn) 3.22 0.24 -0.02", "O 80 (In2GaZn) 3.25 0.59 0.08", "O 133 (GaZn2) 3.28 -0.06 0.23", "O 74 (In4) 3.28 0.26 -0.16", "O 156 (Zn4) 3.32 0.22 0.14", "O 138 (In2Zn) 3.59 0.25 0.30", "Zn 64 (4 O) 3.69 0.04 0.09", "O 123 (In2Zn) 3.71 -0.29 -0.25", "O 145 (GaZn2) 3.72 0.10 0.26", "In 11 (6 O) 3.76 0.07 0.05", "In 29 (6 O) 3.77 -0.05 -0.21", "O 153 (InZn2) 3.83 -0.42 -0.10", "Zn 67 (4 O) 3.87 -0.06 -0.05", "Ga 30 (4 O) 3.90 -0.09 0.13"]}, "initial-state_shifts_in_r²SCAN_of_the_cell's_89_O": {"mean_change_from_the_perfect_film_of_the_12_within_4_Å_eV": 0.05, "greatest_eV": {"here": 0.9, "at_the_same_sites_in_the_perfect_film": 0.93}, "number_over_+0.8_eV": {"here": 1, "at_the_same_sites_in_the_perfect_film": 1}}, "mean_seconds_for_one_hole_on_16_vCPUs,_with_the_last_two_starting_from_r²SCAN's_orbitals": {"the start in PBEsol": 200, "r²SCAN": 349, "LAK": 458, "HSE06": 2378}, "run_times": ["r²SCAN ground state, with core levels and field gradients, in VASP, 2 runs (161 to 162 atoms): 634 to 729 s each on 16 vCPUs (AMD EPYC, Intel Xeon).", "single points with a core hole in r²SCAN, then LAK, then HSE06, in VASP, 2 runs (161 atoms): 3,310 to 3,464 s each on 16 vCPUs (AMD EPYC, Intel Xeon).", "LAK ground state, with core levels and field gradients, in VASP (161 atoms): 1,135 s on 16 vCPUs (AMD EPYC).", "HSE06 ground state, with core levels and field gradients, in VASP (161 atoms): 4,053 s on 16 vCPUs (AMD EPYC)."]}